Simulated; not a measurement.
{"formula": "SrCaMgSbAs", "space_group": "Cmc2_1", "property": "spin–orbit splittings at the band edges", "method": {"name": "r²SCAN with spin–orbit coupling", "program": "dft", "known_error": "In our tests on 11 semiconductors with no atom heavier than tellurium, r²SCAN's split-off energies were typically 5% under the measured ones (in Carrier and Wei, arXiv:cond-mat/0403409), while its gaps are usually too narrow, and its spin splittings have had only one test against measurement (Sakano et al., arXiv:1205.3005)."}, "notes": ["The bands, and so the gap, were made self-consistent with spin–orbit coupling, with no atom moved.", "Coordinates of k are in the reciprocal axes of the conventional cell.", "The remaining notes are on the crystal's structure and ground state.", "The gap in r²SCAN+rVV10 is typically 20 to 30% too narrow, by our tests.", "With spin–orbit coupling a gap in r²SCAN+rVV10 is usually too narrow, so it needn't be nearer the real one than the gap without."], "values": {"r²SCAN_gap_without_the_coupling_eV": 1.4, "r²SCAN_gap_with_the_coupling_eV": 1.29, "valence_top_at": "Γ", "conduction_bottom_at": "zone-boundary point k = (0, 1, 0)", "valence_spin_splitting_meV": 0, "valence_spin_splitting_coefficient_α_eV_Å": 0.15, "conduction_spin_splitting_meV": 0, "conduction_spin_splitting_coefficient_α_eV_Å": "under 0.05"}, "structure": {"cell": {"a": 4.54, "b": 16.906, "c": 7.637}, "sites": [["Sr", "4a", 0, 0.0321, 0], ["Ca", "4a", 0, 0.1943, 0.3226], ["Mg", "4a", 0, 0.4042, 0.1439], ["Sb", "4a", 0, 0.181, 0.7362], ["As", "4a", 0, 0.4396, 0.7926]], "relaxed_in": "r²SCAN+rVV10", "starting_structure": "a calculated one from the Open Quantum Materials Database"}, "ground_state": {"method": "r²SCAN+rVV10", "program": "dft", "energy_above_hull_meV_per_atom": 74, "magnetic_order": "none"}, "notes_on_the_results": {"notes": ["Without the coupling, the valence edge at Γ has three levels within 118 meV. With it, the second pair of levels there lies 84 meV lower than the first, and the third 439 meV lower. The closest fit to one threefold level has a split-off energy of 387 meV. That doesn't count as a value, since without the coupling another level lies 462 meV lower, and the coupling here may be strong enough to mingle the two.", "Without the coupling, the conduction edge isn't a threefold level that lies clear of the other bands, so it gets no split-off energy.", "Spins at the valence edge: the band's two branches lie within 1 meV of each other. Near Γ they part by 2αk, with a linear coefficient α of 0.15 eV Å along [0 1 0], 0.06 along [1 0 0], and next to nothing at right angles to both. The spins mix Rashba's pattern with Dresselhaus's. Their component along any one axis makes up at most 90% of their squared length, with each direction of k weighted by its splitting squared. But the spin–orbit field that splits the branches keeps less to one axis than the spins do, since they follow it more fully along some axes than along others. The field's share, which is the largest α² over the sum of α² along α's three principal axes, is 86%, and counts as the overall share. Rashba's pattern makes up 81% of the spins' squared length, with the same weights.", "Spins at the conduction edge: the band's two branches lie within 1 meV of each other. Near the zone-boundary point k = (0, 1, 0) they have no splitting that is linear in k, or one with a coefficient under 0.05 eV Å. The fit gives about 0.040, which is too small to be resolved here."]}, "run_times": {"this_property": ["r²SCAN single point, 2 runs (10 atoms): 15 s (45 k-points) and 27 s (160 k-points) on 4 vCPUs (Intel Xeon).", "r²SCAN single point with band energies, 4 runs (10 atoms, 45 k-points): from 21 s (bands at 5 k-points) to 57 s (bands at 62 k-points) on 4 vCPUs (Intel Xeon), summing to 2.3 min.", "r²SCAN+SOC single point with band energies (10 atoms, 45 k-points, with a search for the band edges over many further k-points): 38 s on 16 vCPUs (Intel Xeon).", "Together these used 22 vCPU-minutes."]}}